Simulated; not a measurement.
{"formula": "Li3AsO4", "space_group": "Pmn2_1", "property": "band gap", "method": {"name": "HSE06, without phonons or spin–orbit coupling, but for the values that name the coupling", "program": "dft"}, "notes": ["Coordinates of k are in the reciprocal axes of the conventional cell."], "values": {"band_gap_eV": 6.51, "gap_type": "indirect", "valence_top_at": "zone-boundary point k = (0, 0.5, 0)", "conduction_bottom_at": "Γ", "least_direct_gap_eV": 6.64, "least_direct_gap_at": "Γ", "band_gap_with_spin_orbit_eV": 6.51}, "structure": {"cell": {"a": 6.25, "b": 5.366, "c": 4.943}, "sites": [["Li", "2a", 0, 0.1655, 0], ["Li", "4b", 0.2478, 0.331, 0.4999], ["As", "2a", 0, 0.8296, 0.4924], ["O", "2a", 0, 0.1285, 0.602], ["O", "2a", 0, 0.8245, 0.1498], ["O", "4b", 0.2219, 0.6804, 0.6047]], "relaxed_in": "r²SCAN", "starting_structure": "a calculated one from the Materials Project"}, "ground_state": {"method": "r²SCAN", "program": "dft", "energy_above_hull_meV_per_atom": 0, "band_gap_eV": 5.24, "magnetic_order": "none"}, "notes_on_the_results": {"notes": ["Spin–orbit coupling doesn't change the gap in r²SCAN on this structure, and so is taken not to change HSE06's."], "on_the_method": {"known_error": "In our tests on 19 crystals other than halides to which it gave over 6 eV, HSE06 missed the measured gap, mostly an edge of absorption, by 0.65 eV on average, and was usually too narrow."}}, "run_times": {"this_property": ["HSE06 single point with band energies (16 atoms, 36 k-points, bands at 8 k-points): 19 s on 16 vCPUs (AMD EPYC).", "r²SCAN+SOC single point with band energies (16 atoms, 72 k-points, with a search for the band edges over many further k-points): 26 s on 16 vCPUs (AMD EPYC).", "Together these used 12 vCPU-minutes.", "Of these, the runs added for a study of the band edges with spin–orbit coupling (methods run: r²SCAN+SOC) used 6.9 vCPU-minutes.", "A calculation may also rest on runs that weren't added for it."]}}